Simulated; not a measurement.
{"formula": "RbHg2BSe4", "space_group": "I222", "property": "electric field gradients and quadrupole couplings", "method": {"name": "r²SCAN+rVV10", "program": "dft", "known_error": "These runs use's own PAW data, which differ from the ground state's."}, "notes": ["The gradients are for atoms at rest. Vzz is the tensor's principal value of largest size. A coupling is the size of eQVzz/h, for the isotope's tabulated quadrupole moment Q (Stone, IAEA, INDC(NDS)-0833, 2021).", "Spin–orbit coupling is left out, which can move the gradients at and beside Hg. In our tests it moved some heavy elements' by next to nothing, and Bi's in Bi₂Se₃ by over half.", "We haven't compared a gradient at Hg with measurement, so the known error doesn't cover it.", "The remaining notes are on the crystal's structure and ground state.", "Without spin–orbit coupling, a narrow gap in r²SCAN+rVV10 of a compound of Sb, Te, Hg or Tl can be too wide as well as too narrow."], "values": {"sites": {"Rb": {"Vzz_1e21_V_per_m2": 1.51, "asymmetry": 0.09, "isotope": "87Rb", "quadrupole_coupling_size_MHz": 4.88, "highest_NQR_line_MHz": 2.45}, "Hg": {"Vzz_1e21_V_per_m2": -56.9, "asymmetry": 0.07, "Vzz_axis": "towards a neighbouring Se", "isotope": "201Hg", "quadrupole_coupling_size_MHz": 533, "highest_NQR_line_MHz": 267}, "B": {"Vzz_1e21_V_per_m2": 0.14, "asymmetry": 0.28, "isotope": "11B", "quadrupole_coupling_size_MHz": 0.137, "highest_NQR_line_MHz": 0.07}, "Se": {"Vzz_1e21_V_per_m2": -35.7, "asymmetry": 0.65}}}, "structure": {"cell": {"a": 6.485, "b": 7.658, "c": 8.555}, "sites": [["Rb", "2a", 0, 0, 0], ["Hg", "4j", 0, 0.5, 0.1825], ["B", "2c", 0, 0, 0.5], ["Se", "8k", 0.1753, 0.1707, 0.3664]], "relaxed_in": "r²SCAN+rVV10", "starting_structure": "a calculated one from the Alexandria database"}, "ground_state": {"method": "r²SCAN+rVV10", "program": "dft", "energy_above_hull_meV_per_atom": 26, "magnetic_order": "none"}, "notes_on_the_results": {"notes": ["Among the atoms of Hg, Vzz lies along 2 different directions."]}, "run_times": {"this_property": ["r²SCAN+rVV10 single point with electric field gradients (8 atoms, 192 k-points): 41 s on 4 vCPUs (Intel Xeon)."]}}